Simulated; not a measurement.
{"formula": "Mg2GaSbN4", "space_group": "Pmn2_1", "property": "large polarons", "method": {"name": "r²SCAN, by Fröhlich's model and Feynman's solution of it, from the band masses, the Born charges and the vibrations at Γ", "program": "dft", "known_error": "In our tests on six simple semiconductors and halides, the electrons' coupling lay within 20% of the value that follows from measurements in five (listed by Devreese, arXiv:cond-mat/0004497) and was half of it in CuCl (whose measured phonon we took from memory), and holes, edges of d or f bands and compounds of Pb, Bi or Po weren't tested."}, "notes": ["Spin–orbit coupling is left out. Where an edge is made of the levels of Sb, other than s levels, it can change that carrier's mass severalfold, and the other values change with the mass.", "Masses are in electron masses, at the polar phonons' energy from each band edge, and α is the Fröhlich coupling. The model leaves out short-range forces, which can trap a carrier whatever its α.", "The remaining notes are on the crystal's structure and ground state.", "The gap in r²SCAN is typically 20 to 30% too narrow, by our tests."], "values": {"electron_frohlich_coupling": 0.482, "electron_polaron_binding_meV": 41, "electron_polaron_mass_m_e": 0.22, "hole_frohlich_coupling": 1.62, "hole_polaron_binding_meV": 141, "hole_polaron_mass_m_e": 2.8, "mean_longitudinal_polar_phonon_meV": 85}, "structure": {"cell": {"a": 6.55, "b": 5.872, "c": 5.34}, "sites": [["Mg", "4b", 0.2497, 0.1658, 0], ["Ga", "2a", 0, 0.3377, 0.4949], ["Sb", "2a", 0, 0.6579, 0.9945], ["N", "2a", 0, 0.3436, 0.1298], ["N", "2a", 0, 0.6499, 0.6212], ["N", "4b", 0.2482, 0.1757, 0.6063]], "relaxed_in": "r²SCAN", "starting_structure": "a calculated one from the Alexandria database"}, "ground_state": {"method": "r²SCAN", "program": "dft", "energy_above_hull_meV_per_atom": 3, "magnetic_order": "none"}, "notes_on_the_results": {"notes": ["ε∞ is 5.14 and ε₀ is 9.11, and 1/ε∞ − 1/ε₀, as a mean over directions, is 0.0845. The longitudinal polar modes that screen most lie between 73 and 94 meV.", "Electrons, at Γ: the conductivity mass is 0.20, and α uses ⟨√m⟩² = 0.20. Summed over the polar modes, α is 0.48, and with a mean phonon of 85 meV the length √(ħ/2mω) is 14.9 Å. The polaron is bound by 41.3 meV, and its mass is 0.22.", "Holes, at Γ: the conductivity mass is 1.9, and α uses ⟨√m⟩² = 2.3, over 2 bands. Summed over the polar modes, α is 1.62, and with a mean phonon of 85 meV the length √(ħ/2mω) is 4.4 Å. That is only a few atomic spacings, so the model's values are rough. The polaron is bound by 141 meV, and its mass is 2.8. With the band's anisotropy, the coupling is taken to add to the polaron's mass as α = 2.02 would in a round band. The bands' mixing, which is left out, would make the polaron heavier. By direction and band, the masses run from about 0.18 to 6.7 or more, so one mass stands for them only roughly."]}, "run_times": {"this_property": ["r²SCAN DFPT Γ-point phonons, permittivity and Born charges with their ground state (16 atoms, 72 k-points, 336-point k-mesh for the density and further k-points of its own for the field's response): 1.8 min on 16 vCPUs (AMD EPYC).", "r²SCAN single point with band energies, 2 runs (16 atoms, 48 k-points): 12 s (bands at 6 k-points) and 37 s (bands at 56 k-points) on 4 vCPUs (AMD EPYC).", "Together these used 33 vCPU-minutes."]}}